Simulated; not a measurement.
{"formula": "CsEuBr3", "space_group": "Pnma", "property": "surface energy and band edges", "of": {"face": "(0 1 0)", "termination": "half a plane of CsBr, with Br at 2.51 Å beneath it as cut"}, "method": {"name": "r²SCAN+rVV10 on a slab, with HSE06 for the band edges that are marked so", "program": "our DFT code", "known_error": "Magnets with a gap are untested, and on ten faces of other crystals ionisation energies were on average 0.8 eV too low in r²SCAN and 0.4 eV off in HSE06, and up to 1.7 and 1.1 too low."}, "notes": ["The slab was started in the crystal's magnetic order, and no other was tried at the face.", "The band edges are the crystal's own, and leave out the face's states in the gap.", "The moments are sizes, for each element's outermost atoms, however deep those lie. Each is within a sphere whose radius is about 0.4 of its atom's shortest bond, so a change in that bond at the face changes the value by that alone.", "The cut leaves half of one plane on each side, and a face that ends in a whole plane can have very different values.", "The cut breaks 12.0 Cs–Br (3.62 to 3.94 Å) and 3.0 Eu–Br (2.97 Å) bonds per nm², for the two new faces together.", "The slab's atoms weren't shaken in DFT, so any distortion that orders the orbitals at the face may have been missed. In our tests with a U on six faces whose ions have a choice of orbitals, shaking lowered two surface energies, by 12 and 23%.", "The slab is bare and stoichiometric. A learned potential (PET-OMat) chose its cut and starting positions, from which r²SCAN+rVV10 relaxed it, with its middle held. A reconstruction may have been missed.", "The remaining notes are on the crystal's structure and ground state.", "r²SCAN can make the volume of a compound of divalent Eu 5% too small.", "r²SCAN puts europium's filled 4f states too high, so the real gap may be much wider than r²SCAN's.", "r²SCAN+rVV10 can choose the wrong magnetic order, or give one to a crystal that really has none."], "caution": "The crystal's structure or ground state is in some doubt; see the notes after the results.", "structure": {"cell": {"a": 8.345, "b": 11.693, "c": 8.01}, "sites": [["Cs", "4c", 0.0612, 0.25, 0.4818], ["Eu", "4a", 0, 0, 0], ["Br", "4c", 0.4924, 0.25, 0.5681], ["Br", "8d", 0.1998, 0.5352, 0.6959]], "relaxed_in": "r²SCAN+rVV10", "starting_structure": "a measured one from the Crystallography Open Database", "slab": {"atoms": 40, "thickness_A": 23.4, "surface_cell": {"a": 8.01, "b": 8.34, "gamma": 90.0}}}, "values": {"surface_energy_J_per_m2": 0.38, "ionisation_energy_eV": 2.73, "electron_affinity_eV": 1.39, "ionisation_energy_hse06_eV": 4.54, "electron_affinity_hse06_eV": 1.22, "gap_at_face_eV": 1.0, "filled_surface_states_above_valence_top_eV": 0.13, "empty_surface_states_below_conduction_bottom_eV": 0.21, "tensile_surface_stress_averaged_over_directions_N_per_m": 0.0, "outer_atoms_move_out_from_slab_middle_A": {"Cs": -0.26, "Br": 0.07}, "moment_within_spheres_of_topmost_atoms_μB": {"Eu": 6.88}, "their_moment_within_spheres_in_the_crystal_μB": {"Eu": 6.89}}, "ground_state": {"method": "r²SCAN+rVV10", "program": "our DFT code", "energy_above_hull_meV_per_atom": 19, "magnetic_order": "ferromagnetic", "kind_of_order_is_decided_in_this_method": false}, "notes_on_the_results": {"notes": ["The band edges in HSE06 rest on its gap for the crystal, of 3.32 eV. With divalent europium this gap depends on the code: VASP's is usually about 0.3 eV narrower than our DFT code's.", "Another cut of this face gives 0.28 J/m², as the mean of its two sides.", "The remaining notes are on the crystal's structure and ground state.", "The magnetic order is undecided, since the lowest states are too close to rank with confidence.", "The gap depends on the order: in r²SCAN+rVV10 and on the same k-points, another state, with opposed spins and no net moment, has a gap that is 0.08 eV wider."]}, "run_times": {"this_property": ["The learned potential PET-OMat, first guess at the structure, which DFT may not use (20 atoms): 11 s on 4 vCPUs (AMD EPYC).", "The learned potential PET-OMat, screening and relaxations of candidate slabs, 4 runs (at most 96 atoms): from 38 s (1 face) to 5.5 min (12 faces) on 16 vCPUs (AMD EPYC), summing to 8.3 min.", "Our DFT code, r²SCAN+rVV10 single point, 16 runs (spin-polarised): from 14 s (20 atoms, 3×3×3 k-mesh) to 1.8 min (60 atoms, 6 k-points, cell with vacuum) on 16 vCPUs (AMD EPYC), summing to 12 min.", "Our DFT code, r²SCAN+rVV10 relaxation in a fixed cell, 8 runs (4 k-points, spin-polarised, cell with vacuum): from 34 s (20 atoms, 4 steps) to 2.0 min (60 atoms, 5 steps) on 16 vCPUs (AMD EPYC), summing to 11 min.", "Our DFT code, r²SCAN+rVV10 single point with band energies, 5 runs (spin-polarised): from 14 s (20 atoms, 12 k-points, bands at 1 k-point) to 5.9 min (60 atoms, 6 k-points, bands at 14 k-points, cell with vacuum) on 16 vCPUs (AMD EPYC), summing to 17 min.", "Our DFT code, HSE06 single point with band energies (20 atoms, 12 k-points, bands at 1 k-point, spin-polarised): 35 s on 32 vCPUs (AMD EPYC).", "Our DFT code, HSE06 single point, 4 runs (4 k-points, spin-polarised, cell with vacuum): from 70 s (20 atoms) to 4.2 min (40 atoms) on 16 vCPUs (AMD EPYC), summing to 11 min.", "Together these used 16 vCPU-hours.", "These runs were for 4 cuts of its faces together."]}}